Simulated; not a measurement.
{"formula": "BiF5", "space_group": "I4/m", "property": "lattice thermal conductivity", "of": {"temperature_K": 300}, "method": {"name": "the phonons' Boltzmann equation with three-phonon, four-phonon and isotope scattering, and wave-like tunnelling between branches, on forces from r²SCAN+rVV10", "program": "The DFT code, phono3py 4.13 and FourPhonon 1.3, with our own scripts for the force constants", "known_error": "Our test against measurement left out runs that failed such a check."}, "notes": ["An element's sites are numbered in the order in which the structure lists them.", "Wavevectors q are in the reciprocal axes of the conventional cell.", "The vibrations are calculated without spin–orbit coupling, which can shift them with such heavy atoms.", "The remaining notes are on the crystal's structure and ground state.", "The gap of a halide in r²SCAN+rVV10 is typically 25 to 35% too narrow, by our tests."], "caution": "Some of these results are doubtful; see the notes after them.", "values": {"conductivity_W_per_m_K": null}, "structure": {"cell": {"a": 6.29, "c": 4.26}, "sites": [["Bi", "2a", 0, 0, 0], ["F", "2b", 0, 0, 0.5], ["F", "8h", 0.1019, 0.2955, 0]], "relaxed_in": "r²SCAN+rVV10", "starting_structure": "a measured one from the Crystallography Open Database"}, "ground_state": {"method": "r²SCAN+rVV10", "program": "dft", "energy_above_hull_meV_per_atom": 0, "magnetic_order": "none"}, "notes_on_the_results": {"notes": ["The conductivity isn't settled, since the fitted force constants miss the harmonic forces by 6.5%, where the limit is 5%. That is a failure of the fit, which can come of displacing a loosely held atom too far, and isn't a finding about the crystal.", "Its phonons' widths are on average 18.0% of their frequencies, counting none as over 100%, where we trust this perturbation theory only up to 8%. Much of the heat would pass by tunnelling between modes, which this method overestimates in a crystal of weakly bound layers, chains or molecules. The solution itself came to 1.01 W/(m K), as a mean over directions. That and the figures below may be far off, and count as no values. In our tests, crystals that were too anharmonic mostly came out at 0.4 to 0.9 times their measured conductivities, but CuI at 4 times. The force constants were fitted to the forces in 156 randomly displaced supercells, with Born charges found by perturbation theory with r²SCAN.", "By direction, the solution came to 0.54 W/(m K) in the plane of a and b, and 1.94 along c. The lowest isn't settled, since much of it is tunnelling between modes, which this method overestimates across weakly bound layers or chains.", "The heat capacity is 2.50 MJ/(m³ K). In displacements as large as classical thermal motion's, the cubic forces are 20% of the harmonic ones. The strongest bonds set that figure, which says little of a loosely held atom. Over all the modes, most of which carry little heat, the phonons' widths are on average 18.0% of their frequencies. Four-phonon collisions make 26% of the scattering of those that carry the heat.", "Half of the heat is carried by phonons below 50 cm⁻¹, and nine tenths below 463, in a spectrum that reaches 624 and whose widest gap runs from 251 to 445. Half is carried by free paths of over 2.4 nm, in modes that hold 1.6% of the heat capacity. Half is carried by phonons that are faster than 4.3 km/s, and half by those that live longer than 0.72 ps. These medians follow whichever modes still carry the heat, so more scattering can raise them.", "By frequency, in steps of 50 cm⁻¹ from zero, the shares of the heat are 49, 22, 7, 7, 4, 0, 0, 0, 0 and 9%, with 2% above 500. By branch, counted from the lowest at each wavevector, the first 6 carry 10, 13, 46, 3, 1 and 3%, and the other 12 together 24%.", "These are the 8 modes with the largest shares of the heat on this mesh of 2,106 wavevectors, each with its number of equivalent wavevectors, its frequency, speed and lifetime, and their joint share: branch 3 at q = (1/9, 0, 1/13), ×8, 39 cm⁻¹, 5.9 km/s, 4.6 ps, 7.0%; branch 3 at q = (1/9, 1/9, 1/13), ×8, 40 cm⁻¹, 5.7 km/s, 3.6 ps, 4.6%; branch 3 at q = (0, 0, 1/13), ×2, 37 cm⁻¹, 6.0 km/s, 9.4 ps, 4.5%; branch 3 at q = (2/9, 0, 1/13), ×8, 41 cm⁻¹, 5.6 km/s, 2.7 ps, 2.9%; branch 3 at q = (2/9, 1/9, 1/13), ×8, 42 cm⁻¹, 5.5 km/s, 1.9 ps, 1.9%; branch 3 at q = (1/9, 2/9, 1/13), ×8, 43 cm⁻¹, 5.4 km/s, 1.9 ps, 1.8%; branch 3 at q = (1/9, 0, 2/13), ×8, 72 cm⁻¹, 5.2 km/s, 1.8 ps, 1.6%; branch 3 at q = (1/9, 1/9, 2/13), ×8, 73 cm⁻¹, 5.1 km/s, 1.7 ps, 1.4%. The modes nearest Γ also stand for the longer waves that the mesh misses, so their shares, and those of the lowest frequencies, depend on the mesh. The four-phonon rates are sampled at random, so the lifetime and share of a mode that is scattered mostly that way can be far off.", "It would be 34% higher without four-phonon scattering, the same with one isotope of each element, and 3% lower by relaxation times, which treat every collision as resisting the flow. Tunnelling between modes gives 31% of it, or 0.31 W/(m K), which is left out of the shares of the heat above. Our own correction for the longest sound waves, which phono3py's mesh samples poorly, gives 5% of the conductivity. In grains of 100 nm, whose walls scatter every phonon, it is 0.95 W/(m K), or 94% as much. Of the heat in those grains, tunnelling aside, half is carried below 54 cm⁻¹ and nine tenths below 463, and the lowest three branches carry 67%. Tunnelling isn't calculated again for the mean values without four-phonon scattering, with one isotope of each element and in grains, but is held at 0.31 W/(m K).", "By the fitted force constants, the lowest optical mode at Γ is 107 cm⁻¹, moving the atoms mostly along c, with 100% of its kinetic energy on F (100% on F2); and the lowest mode of the waves that double the cell, at q = (1/2, 1/2, 0), is 29 cm⁻¹, moving the atoms mostly along c, with 79% of its kinetic energy on Bi and 21% on F (15% on F2). Under 40 cm⁻¹ the fit can be off by tens of cm⁻¹, and can hide a weak instability.", "At 300 K its phonons are strongly damped. Heat then also shifts their frequencies, which is left out, and can change the value by a third or more.", "A separate calculation of its harmonic spectrum, by frozen waves, found no imaginary mode at its own wavevectors.", "The remaining notes are on the crystal's structure and ground state.", "Its volume ends 8% smaller than in the measured structure from which it began. The calculation leaves out thermal and zero-point expansion.", "Learned potentials relaxed some other structures of this formula and put them higher, and DFT didn't calculate them, so one may still be lower."]}, "run_times": {"this_property": ["Drawing of randomly displaced supercells: 1 s on 4 vCPUs (Intel Xeon).", "r²SCAN+rVV10 single point, 158 runs: from 5 s (18 atoms, 2×2×2 k-mesh) to 20 s (30 atoms, 12 k-points) on 4 vCPUs (AMD EPYC), summing to 30 min.", "r²SCAN+rVV10 single point, 2 runs (30 atoms, 16 k-points): 7 to 12 s each on 16 vCPUs (AMD EPYC).", "r²SCAN DFPT permittivity and Born charges with their ground state (6 atoms, 108 k-points, further k-points of its own for the field's response): 13 s on 4 vCPUs (AMD EPYC).", "phono3py and FourPhonon, phonon Boltzmann transport with three-phonon scattering and randomly sampled four-phonon processes, after a fit of force constants to given forces (6 atoms, 2,106 three-phonon q-points): 4.0 min on 16 vCPUs (AMD EPYC).", "Together these used 3.2 vCPU-hours."]}}